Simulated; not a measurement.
{"material": "Ag(001) on NiSi(210) (MnP structure)", "family": "metal films on silicides and a germanide", "design": {"metal": "Ag(001)", "substrate": "NiSi(210)"}, "interface": "Ag(001) on NiSi(210) (MnP structure)", "metal_structure": "fcc", "model": "A clean film on a clean face, at 0 K. It is strained to a common cell with at least six of its atoms to a layer, and never to a smaller one or a multiple of that, even where the two lattices match, so it usually meets the face at many different sites. The work of adhesion is the work to part them, or twice the metal's surface energy if that is less. The contact angle follows from it by the Young–Dupré equation.", "method": "r²SCAN+rVV10 with PAW at 450 eV, in the DFT code. The learned potential PET-MAD searched for the face's reconstruction and the film's placing, and DFT relaxed the lowest that it found, with the ceramic's lower half held and the film's outer layers rigid. There is no dipole correction. Each material's crystal and surface energy, and an insulator's band edges, were calculated once beforehand, and aren't among this design's timed runs.", "check_against_measurements": {"summary": "No measurement of wetting was found for these crystals, so the values are unchecked. On insulating oxides and halides, the same method's changes were 0.73 J/m² off, against 0.84 for predicting none.", "properties": {}}, "known_limit": "The work to part is the strained film's, while the metal's surface energy is the unstrained one. The contact angle, the cap on the work of adhesion and any interface energy therefore mix the two, and may be biased where the strain changes the film's area by over 5%, as it does in this cell. The size of that bias wasn't calculated.", "caution": "Some of these results are doubtful; see the notes after them.", "work_of_adhesion_J_per_m2": 2.31, "work_to_part_J_per_m2": 2.31, "work_to_part_before_sides_relax_J_per_m2": 2.68, "work_to_part_by_PET_MAD_J_per_m2": 1.81, "given_back_as_sides_relax_J_per_m2": {"film": 0.31, "ceramic": 0.06}, "contact_angle_degrees": 38, "metal_surface_energy_J_per_m2": 1.29, "ceramic_surface_energy_mean_of_both_faces_J_per_m2": 2.23, "first_layer_above_highest_ceramic_atom_angstrom": 1.67, "first_layer_to_nearest_ceramic_atom": {"Ag–Si": {"least_angstrom": 2.47, "mean_angstrom": 2.58, "film_atoms": 6, "film_atoms_near_the_least": 6, "near_means_within_angstrom": 0.35}, "Ag–Ni": {"least_angstrom": 2.55, "mean_angstrom": 2.78, "film_atoms": 6, "film_atoms_near_the_least": 4, "near_means_within_angstrom": 0.35}}, "in_the_top_angstrom_of_a_cell_of_the_bare_face": "2 Si and 2 Ni", "area_angstrom2": 46.6, "film_principal_strains": [-0.028, -0.0372], "angle_as_laid_between_film_shortest_in_plane_bond_and_face_shortest_repeat_degrees": 0.0, "k_mesh": [5, 3, 1], "crystals": ["NiSi is indexed in Pnma, with a = 5.106 Å, b = 3.337 Å, c = 5.549 Å, as DFT relaxed it. It started from the Crystallography Open Database's entry 2300558, which PET-MAD relaxed first."], "structure_relaxed_by_PET_MAD": {"cell_angstrom": [[0.0, 5.549, 0.0], [-8.403, 0.0, 0.0], [0.0, 0.0, 28.834]], "elements": ["Si", "Si", "Ni", "Ni", "Ni", "Ni", "Si", "Si", "Si", "Si", "Ni", "Ni", "Ni", "Ni", "Si", "Si", "Si", "Si", "Ni", "Ni", "Ni", "Ni", "Si", "Si", "Si", "Si", "Ni", "Ni", "Ni", "Ni", "Si", "Si", "Si", "Si", "Ni", "Ni", "Ni", "Ni", "Si", "Si", "Ag", "Ag", "Ag", "Ag", "Ag", "Ag", "Ag", "Ag", "Ag", "Ag", "Ag", "Ag", "Ag", "Ag", "Ag", "Ag", "Ag", "Ag", "Ag", "Ag", "Ag", "Ag", "Ag", "Ag"], "positions_angstrom": [[-2.655, 2.029, 5.5], [-6.857, 0.744, 5.5], [-4.656, 1.026, 5.808], [-0.455, 1.747, 5.809], [-5.926, 4.63, 6.818], [-1.725, 3.692, 6.818], [-7.805, 3.372, 6.86], [-3.604, 4.95, 6.86], [-5.48, 2.402, 7.312], [-1.278, 0.37, 7.312], [-7.364, 1.062, 7.772], [-3.162, 1.711, 7.771], [-0.192, 4.503, 8.78], [-4.393, 3.82, 8.78], [-2.095, 3.237, 9.03], [-6.296, 5.085, 9.03], [-8.058, 2.309, 9.457], [-3.857, 0.465, 9.457], [-1.559, 1.045, 9.715], [-5.76, 1.729, 9.715], [-2.831, 4.501, 10.828], [-7.03, 3.82, 10.826], [-4.717, 3.207, 11.062], [-0.509, 5.116, 11.046], [-2.267, 2.313, 11.477], [-6.465, 0.463, 11.509], [-4.17, 1.028, 11.741], [0.034, 1.733, 11.746], [-5.411, 4.478, 12.808], [-1.196, 3.836, 12.77], [-7.31, 3.182, 13.156], [-3.11, 5.134, 13.184], [-4.937, 2.206, 13.584], [-0.74, 0.518, 13.572], [-6.837, 0.999, 13.78], [-2.616, 1.778, 13.698], [-8.096, 4.513, 14.781], [-3.875, 3.731, 14.772], [-1.628, 3.363, 14.986], [-5.775, 5.019, 15.055], [-12.654, 4.824, 17.089], [-9.872, 4.785, 17.017], [-15.478, 4.594, 17.15], [-11.254, 7.356, 16.588], [-8.387, 7.152, 16.106], [-14.018, 7.574, 16.314], [-14.074, 6.128, 19.114], [-11.256, 6.111, 19.158], [-8.466, 6.111, 19.087], [-14.052, 3.287, 19.13], [-11.272, 3.306, 19.103], [-8.486, 3.274, 19.124], [-12.662, 4.702, 21.296], [-9.861, 4.702, 21.296], [-15.463, 4.702, 21.296], [-12.662, 7.476, 21.296], [-9.861, 7.476, 21.296], [-15.463, 7.476, 21.296], [-14.063, 6.089, 23.334], [-11.262, 6.089, 23.334], [-8.461, 6.089, 23.334], [-14.063, 3.315, 23.334], [-11.262, 3.315, 23.334], [-8.461, 3.315, 23.334]]}, "structure_relaxed_by_DFT": {"cell_angstrom": [[0.0, 5.549, 0.0], [-8.403, 0.0, 0.0], [0.0, 0.0, 28.834]], "elements": ["Si", "Si", "Ni", "Ni", "Ni", "Ni", "Si", "Si", "Si", "Si", "Ni", "Ni", "Ni", "Ni", "Si", "Si", "Si", "Si", "Ni", "Ni", "Ni", "Ni", "Si", "Si", "Si", "Si", "Ni", "Ni", "Ni", "Ni", "Si", "Si", "Si", "Si", "Ni", "Ni", "Ni", "Ni", "Si", "Si", "Ag", "Ag", "Ag", "Ag", "Ag", "Ag", "Ag", "Ag", "Ag", "Ag", "Ag", "Ag", "Ag", "Ag", "Ag", "Ag", "Ag", "Ag", "Ag", "Ag", "Ag", "Ag", "Ag", "Ag"], "positions_angstrom": [[-2.655, 2.029, 5.5], [-6.857, 0.744, 5.5], [-4.656, 1.026, 5.808], [-0.455, 1.747, 5.809], [-5.926, 4.63, 6.818], [-1.725, 3.692, 6.818], [-7.805, 3.372, 6.86], [-3.604, 4.95, 6.86], [-5.48, 2.402, 7.312], [-1.278, 0.37, 7.312], [-7.364, 1.062, 7.772], [-3.162, 1.711, 7.771], [-0.192, 4.503, 8.78], [-4.393, 3.82, 8.78], [-2.095, 3.237, 9.03], [-6.296, 5.085, 9.03], [-8.058, 2.309, 9.457], [-3.857, 0.465, 9.457], [-1.559, 1.045, 9.715], [-5.76, 1.729, 9.715], [-2.828, 4.508, 10.827], [-7.026, 3.813, 10.822], [-4.71, 3.2, 11.046], [-0.502, 5.122, 11.033], [-2.275, 2.31, 11.48], [-6.474, 0.461, 11.505], [-4.18, 1.027, 11.734], [0.032, 1.736, 11.736], [-5.408, 4.474, 12.775], [-1.196, 3.842, 12.747], [-7.3, 3.17, 13.136], [-3.097, 5.146, 13.156], [-4.943, 2.222, 13.58], [-0.737, 0.514, 13.567], [-6.838, 0.991, 13.77], [-2.618, 1.779, 13.691], [-8.082, 4.487, 14.738], [-3.85, 3.76, 14.724], [-1.615, 3.359, 14.961], [-5.792, 4.957, 15.004], [-12.665, 4.834, 17.029], [-9.896, 4.84, 16.939], [-15.497, 4.616, 17.09], [-11.288, 7.382, 16.553], [-8.405, 7.192, 16.137], [-14.046, 7.568, 16.272], [-14.094, 6.133, 19.022], [-11.27, 6.122, 19.078], [-8.482, 6.11, 19.003], [-14.06, 3.284, 19.032], [-11.276, 3.319, 19.012], [-8.5, 3.268, 19.011], [-12.674, 4.702, 21.164], [-9.873, 4.702, 21.164], [-15.475, 4.702, 21.164], [-12.674, 7.476, 21.164], [-9.873, 7.476, 21.164], [-15.475, 7.476, 21.164], [-14.074, 6.089, 23.201], [-11.273, 6.089, 23.201], [-8.472, 6.089, 23.201], [-14.074, 3.315, 23.201], [-11.273, 3.315, 23.201], [-8.472, 3.315, 23.201]]}, "notes_on_the_results": {"warnings": ["The first layer's atoms have moved sideways against one another by 0.7 Å in rms, so that layer has turned or rearranged under the rest of the film, and the results are for that structure. In PET-MAD this placing takes 1.81 J/m² to part, against a median of 1.80 for all 16.", "Relaxed from where they part, the two sides would give 2.43 J/m². The work to part is less, since a side lies lower when it's relaxed as it was first made."]}, "run_times": ["search of a film's placings with PET-MAD (64 atoms): 64 s on 16 vCPUs (AMD EPYC).", "r²SCAN+rVV10 relaxation of a slab, 5 runs (24 to 64 atoms): 35 to 265 s each on 16 vCPUs (AMD EPYC, Intel Xeon)."]}